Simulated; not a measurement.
{"material": "amorphous SiO₂/largely crystalline HfO₂ with an oxide layer of 75% Sn and 25% Tm", "family": "dipole layers between amorphous silica and largely crystalline hafnia", "design": {"dopant": "Sn", "codopant": "Tm", "share": 25}, "added_cations_1e14_per_cm2": {"Sn": 5.44, "Tm": 1.81}, "method": "Learned potentials made this structure. NEP89 quenched the two films, and PET-MAD relaxed them, and then, with every mass set to 25 u, melted the middle of the stack at 5000 K, held it at 3200 K for 4.5 ps, cooled it to 1400 K in 9 ps and then to 100 K, and relaxed it. r²SCAN in our DFT code at 500 eV (PAW, Γ point, dipole correction) then relaxed it for up to 12 steps, towards 0.12 eV/Å. Atoms tagged 0 stayed where the potentials put them, and those tagged 2 moved as one body. The undoped stacks' and crystalline oxides' values were calculated beforehand in our DFT code, with the same PAW files. A threshold shift is the vacuum step of a blank, which is the same stack with a layer of HfO₂, less this stack's. The learned potential is poor for open 4f shells, so it melted Lu in place of Tm, and only the DFT relaxation tells the two apart. There Tm is trivalent, with its 4f electrons held in the core, so their levels are left out of the gap.", "check_against_measurements": "This method missed its check: for six elements, differences between mean shifts were 0.32 V off, where 0.25 was allowed and predicting no change gives 0.44. That supports a large change's direction, and not its size. The other quantities are unchecked. No measured shift was compared for Sn. No measured shift was compared for Tm.", "limits": "There is no silicon channel, gate metal or fixed charge, and the layer was put at the interface by hand. The potentials have no explicit long-range electrostatics. PET-MAD's energies favour large dipoles more than r²SCAN's do, so it probably exaggerates differences between layers. The slab's free faces can set its gap. The melt's height is fixed by an assumed volume for each oxide, which the added thickness mostly repeats.", "note": "This is one small glass. Its step scatters from glass to glass by 0.6 to 1.2 V, depending on the layer, so only the mean of many is a prediction. A state's shares are as our DFT code divides it among the atoms, and another division would give other shares.", "caution": "Some of these results are doubtful; see the notes after them.", "zero_of_the_shifts": "The blank only adds HfO₂ to HfO₂, which should shift nothing, yet its vacuum step lies 0.26 ± 0.05 V from that of the stack with no layer, for an unknown cause. So the zero of these shifts is unsure by about that much, and those from the blank were mostly more negative than the measured ones. This layer's mean shift is negative from the blank and positive from the stack with no layer, so the calculation doesn't show which way it moves a threshold.", "threshold_shift_of_all_cells_V": {"mean": -0.07, "standard_error": 0.075, "cells": 117, "mean_from_the_stack_with_no_layer": 0.19}, "r2SCAN": {"vacuum_step_hafnia_less_silica_eV": -1.582, "slab_gap_eV": 3.2, "highest_filled_state_shares": {"Si": 0.0, "O": 0.94, "Hf": 0.04, "Tm": 0.0, "Sn": 0.01}, "lowest_empty_state_shares": {"Si": 0.02, "O": 0.6, "Hf": 0.04, "Tm": 0.01, "Sn": 0.33}, "threshold_shift_V": -0.501, "largest_force_left_eV_per_angstrom": 0.672, "dopants": {"Sn": {"effective_coordination_number": 4.86, "oxygen_bond_angstrom": 2.021, "share_of_its_oxygens_on_Si": 0.33, "share_of_its_oxygens_on_Hf": 0.46}, "Tm": {"effective_coordination_number": 5.9, "oxygen_bond_angstrom": 2.272, "share_of_its_oxygens_on_Si": 0.43, "share_of_its_oxygens_on_Hf": 0.5}}, "Si_O_Si_bridges": 43, "oxygens_on_one_Si": 10, "O_O_bonds": 0}, "structure_from_the_learned_potentials": {"cell_angstrom": [10.5, 10.5, 29.0], "elements": "Si Si Si O O Si O Si O O O O O Si O Si O Si O O O Si O O Si O O O O O Si Si Si O Si Si O Si O O O O Si O Si O O O O O Si Si O O O Si Si O O O Si O O Si O O O O O O O O Hf O O O Hf O O O O O O O O O O O Hf Hf O O O O Hf O Hf Hf Hf Hf Hf O O O O Hf O Hf O Hf Hf O O O O Hf O O Hf O Hf Hf Hf O O Hf Hf O Hf Hf O O O O Hf O O O O O O O O O O Tm O O O O O Sn O O O O Sn O Sn Sn O O Sn Sn O O Tm", "tags": "10000010011110101010001000001111110011000001101000111111111011110110100012221221221222211111122111212121121212221121112221122111221221211122122111111111111111111111111", "positions_angstrom": [[8.116, 3.136, 15.634], [4.351, 6.326, 8.654], [2.448, 8.462, 7.805], [2.838, 4.144, 5.965], [7.627, 9.33, 5.107], [5.653, 1.527, 7.554], [5.239, 0.646, 8.814], [7.677, 0.293, 5.802], [6.146, 0.677, 6.235], [0.459, 8.208, 16.345], [7.625, 7.301, 12.24], [4.04, 6.173, 10.222], [3.61, 10.323, 13.459], [7.079, 5.138, 5.907], [7.996, 9.807, 11.231], [1.261, 4.443, 6.215], [1.852, 3.946, 10.187], [0.442, 7.311, 6.156], [3.938, 10.025, 10.817], [1.574, 8.473, 6.422], [0.241, 3.421, 5.414], [9.214, 2.897, 5.73], [6.096, 5.158, 11.643], [8.537, 1.519, 5.071], [8.112, 7.9, 5.737], [5.745, 7.101, 8.496], [7.882, 7.853, 7.358], [10.353, 6.924, 7.606], [9.782, 3.72, 9.866], [0.073, 0.173, 11.445], [0.137, 7.515, 9.13], [9.369, 10.148, 10.444], [7.565, 5.95, 11.39], [0.336, 6.104, 9.909], [7.291, 6.694, 8.347], [4.309, 4.074, 6.644], [5.738, 9.041, 12.441], [7.346, 8.888, 12.394], [3.362, 9.729, 8.153], [4.557, 2.524, 6.956], [8.149, 4.062, 5.346], [8.451, 0.153, 7.219], [8.473, 1.536, 8.088], [9.674, 8.677, 9.744], [3.806, 0.211, 9.374], [7.405, 5.312, 7.499], [1.522, 8.334, 9.109], [3.285, 7.091, 7.719], [7.002, 2.208, 8.158], [9.685, 7.836, 5.303], [4.704, 10.29, 12.256], [9.106, 3.438, 11.335], [7.84, 6.376, 9.83], [3.521, 5.38, 12.623], [7.732, 2.665, 11.341], [0.684, 1.377, 12.386], [2.824, 2.752, 10.623], [9.119, 0.918, 9.457], [2.201, 1.972, 11.929], [4.376, 4.826, 8.078], [4.431, 5.111, 11.373], [9.566, 3.88, 15.879], [4.253, 3.501, 10.962], [0.582, 4.564, 9.401], [0.984, 4.418, 7.834], [2.937, 1.592, 9.491], [1.839, 6.062, 14.825], [9.368, 2.627, 7.328], [4.861, 2.928, 18.318], [7.318, 6.586, 5.173], [1.026, 5.926, 5.577], [5.529, 4.662, 5.718], [1.109, 10.055, 19.848], [3.839, 6.413, 22.107], [6.326, 1.167, 23.866], [3.839, 9.912, 22.108], [6.281, 2.891, 19.78], [6.369, 6.413, 21.909], [1.122, 6.409, 21.93], [5.186, 4.731, 20.291], [6.326, 4.664, 23.863], [3.527, 1.159, 23.926], [5.052, 1.145, 20.243], [8.766, 8.161, 23.929], [1.081, 4.66, 23.886], [6.326, 8.169, 23.859], [9.096, 2.906, 22.114], [10.323, 1.145, 20.18], [6.327, 10.009, 19.719], [1.959, 6.812, 16.569], [5.618, 8.126, 20.168], [10.356, 4.747, 20.236], [2.836, 6.69, 18.631], [6.368, 9.92, 21.905], [2.378, 6.41, 23.509], [8.32, 6.106, 16.753], [1.265, 6.301, 19.81], [9.164, 4.993, 18.263], [10.214, 1.158, 22.409], [9.002, 0.891, 18.143], [7.619, 9.911, 23.494], [2.446, 9.931, 18.349], [1.123, 9.911, 21.928], [4.386, 3.044, 14.08], [2.379, 1.313, 19.978], [2.378, 2.909, 23.509], [8.005, 9.561, 18.871], [10.211, 4.658, 22.412], [6.504, 8.074, 16.45], [7.619, 6.411, 23.496], [2.378, 9.91, 23.51], [9.095, 9.909, 22.112], [0.47, 8.139, 20.27], [10.437, 9.831, 18.239], [6.371, 2.909, 21.906], [1.093, 2.949, 19.787], [1.99, 3.247, 14.909], [4.958, 6.147, 14.863], [7.619, 2.907, 23.495], [3.526, 8.16, 23.926], [4.957, 4.663, 22.39], [3.817, 4.782, 18.497], [6.552, 6.325, 19.756], [1.123, 2.904, 21.927], [3.842, 2.912, 22.11], [1.374, 9.963, 16.636], [3.629, 1.242, 18.382], [2.413, 4.531, 19.99], [4.956, 8.164, 22.388], [4.958, 1.162, 22.389], [7.928, 2.103, 14.316], [1.082, 8.162, 23.886], [8.765, 4.657, 23.927], [7.542, 1.389, 19.524], [10.212, 8.161, 22.411], [7.581, 4.34, 19.325], [8.591, 10.124, 16.503], [8.393, 6.774, 19.182], [1.082, 1.162, 23.886], [8.768, 1.157, 23.928], [10.132, 3.063, 18.294], [9.096, 6.41, 22.117], [3.525, 4.662, 23.924], [5.589, 5.854, 18.005], [6.954, 4.206, 15.286], [6.308, 2.917, 12.836], [2.224, 2.891, 17.971], [3.086, 8.526, 16.174], [0.221, 1.137, 16.604], [0.432, 5.985, 17.925], [5.117, 10.256, 18.065], [0.799, 2.993, 16.452], [3.22, 5.023, 16.659], [8.07, 9.329, 13.771], [1.085, 0.886, 13.88], [5.652, 0.223, 15.248], [4.901, 9.255, 16.312], [3.052, 0.805, 16.258], [7.581, 0.243, 14.996], [6.417, 6.027, 16.116], [7.88, 2.144, 16.898], [8.714, 4.949, 11.923], [3.04, 1.536, 14.299], [3.419, 4.857, 14.544], [10.218, 2.682, 12.276], [5.536, 1.147, 12.285], [8.904, 8.181, 17.424]]}, "structure_after_r2SCAN": {"cell_angstrom": [10.5, 10.5, 29.0], "elements": "Si Si Si O O Si O Si O O O O O Si O Si O Si O O O Si O O Si O O O O O Si Si Si O Si Si O Si O O O O Si O Si O O O O O Si Si O O O Si Si O O O Si O O Si O O O O O O O O Hf O O O Hf O O O O O O O O O O O Hf Hf O O O O Hf O Hf Hf Hf Hf Hf O O O O Hf O Hf O Hf Hf O O O O Hf O O Hf O Hf Hf Hf O O Hf Hf O Hf Hf O O O O Hf O O O O O O O O O O Tm O O O O O Sn O O O O Sn O Sn Sn O O Sn Sn O O Tm", "tags": "10000010011110101010001000001111110011000001101000111111111011110110100012221221221222211111122111212121121212221121112221122111221221211122122111111111111111111111111", "positions_angstrom": [[7.784, 3.481, 15.394], [4.351, 6.326, 8.654], [2.448, 8.462, 7.805], [2.838, 4.144, 5.965], [7.627, 9.33, 5.107], [5.653, 1.527, 7.554], [5.214, 0.679, 8.829], [7.677, 0.293, 5.802], [6.146, 0.677, 6.235], [-0.096, 8.48, 15.981], [7.561, 7.28, 12.278], [3.933, 6.197, 10.185], [3.49, 10.275, 13.43], [7.079, 5.138, 5.907], [7.847, 9.7, 11.08], [1.261, 4.443, 6.215], [1.732, 3.923, 10.222], [0.442, 7.311, 6.156], [3.892, 10.116, 10.815], [1.574, 8.473, 6.422], [0.241, 3.421, 5.414], [9.214, 2.897, 5.73], [5.96, 5.222, 11.605], [8.537, 1.519, 5.071], [8.112, 7.9, 5.737], [5.745, 7.101, 8.496], [7.882, 7.853, 7.358], [10.353, 6.924, 7.606], [9.672, 3.726, 9.837], [-0.067, 0.049, 11.442], [0.135, 7.501, 9.122], [9.265, 10.084, 10.39], [7.48, 5.95, 11.39], [0.294, 6.09, 9.901], [7.291, 6.694, 8.347], [4.309, 4.074, 6.644], [5.604, 8.931, 12.37], [7.23, 8.864, 12.321], [3.362, 9.729, 8.153], [4.557, 2.524, 6.956], [8.149, 4.062, 5.346], [8.451, 0.153, 7.219], [8.473, 1.536, 8.088], [9.633, 8.651, 9.677], [3.77, 0.246, 9.352], [7.405, 5.312, 7.499], [1.52, 8.321, 9.11], [3.285, 7.091, 7.719], [7.002, 2.208, 8.158], [9.685, 7.836, 5.303], [4.63, 10.236, 12.268], [8.933, 3.402, 11.278], [7.802, 6.381, 9.845], [3.367, 5.509, 12.559], [7.513, 2.709, 11.237], [0.491, 1.279, 12.358], [2.696, 2.728, 10.638], [9.088, 0.911, 9.463], [2.034, 1.894, 11.907], [4.376, 4.826, 8.078], [4.29, 5.156, 11.35], [9.26, 4.162, 15.514], [4.116, 3.508, 11.021], [0.495, 4.55, 9.384], [0.984, 4.418, 7.834], [2.878, 1.615, 9.473], [1.331, 6.18, 14.499], [9.368, 2.627, 7.328], [4.3, 3.15, 18.042], [7.318, 6.586, 5.173], [1.026, 5.926, 5.577], [5.529, 4.662, 5.718], [0.576, 10.27, 19.553], [3.343, 6.633, 21.842], [5.83, 1.386, 23.601], [3.343, 10.132, 21.843], [5.746, 3.129, 19.487], [5.872, 6.633, 21.644], [0.625, 6.629, 21.665], [4.611, 4.951, 20.008], [5.829, 4.884, 23.598], [3.03, 1.379, 23.662], [4.572, 1.368, 19.986], [8.27, 8.381, 23.664], [0.584, 4.879, 23.621], [5.83, 8.389, 23.594], [8.599, 3.126, 21.85], [9.803, 1.388, 19.875], [5.864, 10.208, 19.464], [1.322, 7.03, 16.22], [5.101, 8.343, 19.94], [9.875, 4.979, 19.989], [2.282, 6.876, 18.245], [5.872, 10.14, 21.64], [1.882, 6.63, 23.244], [7.791, 6.29, 16.517], [0.729, 6.516, 19.512], [8.615, 5.164, 18.043], [9.717, 1.378, 22.144], [8.508, 1.182, 17.848], [7.123, 10.131, 23.229], [1.906, 10.135, 18.08], [0.626, 10.131, 21.664], [4.069, 3.125, 13.91], [1.9, 1.43, 19.882], [1.881, 3.128, 23.244], [7.556, 9.755, 18.687], [9.714, 4.878, 22.147], [5.887, 8.246, 15.926], [7.122, 6.63, 23.231], [1.881, 10.13, 23.245], [8.599, 10.129, 21.848], [-0.047, 8.355, 19.99], [9.927, 10.092, 17.909], [5.874, 3.129, 21.642], [0.653, 3.1, 19.534], [1.599, 3.195, 14.583], [4.089, 6.051, 15.242], [7.122, 3.127, 23.23], [3.03, 8.38, 23.661], [4.461, 4.882, 22.125], [3.286, 5.018, 18.153], [6.028, 6.544, 19.527], [0.627, 3.124, 21.662], [3.345, 3.131, 21.846], [0.83, 10.245, 16.273], [3.15, 1.342, 18.264], [1.92, 4.726, 19.621], [4.46, 8.384, 22.123], [4.462, 1.382, 22.124], [7.593, 2.271, 14.251], [0.586, 8.381, 23.622], [8.268, 4.877, 23.662], [6.998, 1.618, 19.182], [9.715, 8.38, 22.146], [7.081, 4.598, 19.215], [7.945, 10.449, 16.326], [7.838, 7.003, 18.933], [0.586, 1.382, 23.621], [8.272, 1.377, 23.663], [9.791, 3.408, 18.016], [8.6, 6.63, 21.852], [3.029, 4.882, 23.659], [5.09, 6.076, 17.77], [6.62, 4.5, 14.817], [6.065, 3.052, 12.758], [1.681, 2.706, 17.775], [2.5, 8.688, 15.896], [-0.303, 1.444, 16.285], [-0.248, 6.418, 17.705], [4.599, 10.317, 17.871], [0.451, 3.29, 16.224], [2.026, 4.909, 16.552], [7.888, 9.503, 13.657], [0.896, 0.738, 13.836], [5.225, 0.548, 15.285], [4.307, 9.474, 16.046], [2.691, 0.857, 16.045], [7.03, 0.39, 14.688], [5.921, 6.209, 15.88], [7.499, 2.836, 16.848], [8.582, 4.902, 11.922], [2.854, 1.559, 14.152], [2.802, 4.845, 14.345], [10.009, 2.561, 12.197], [5.592, 1.016, 12.498], [8.489, 8.403, 17.254]]}, "notes_on_the_results": {"known_limit": "Where our DFT code holds a lanthanide's 4f shell in the core, it uses pslibrary's PAW files with an added f projector. That projector was set by agreement with VASP, so a repeat in VASP isn't wholly independent. "}, "run_times": ["melt and quench of 2 cells with the learned potential PET-MAD, 64 runs (167 atoms): 2,134 to 5,450 s each on 4 vCPUs (AMD EPYC, Intel Xeon).", "r²SCAN relaxation in our DFT code, 127 runs (167 atoms): 148 to 1,973 s each on 16 vCPUs (AMD EPYC, Intel Xeon).", "HSE06 single point in our DFT code, 4 runs (167 atoms): 492 to 807 s each on 16 vCPUs (AMD EPYC)."]}